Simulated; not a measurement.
{"series": "Exchange of hydroxide, oxide or water for H₄SiO₄, to give M(III) with 1 × silicate, at a net charge of −1", "what_changes": "the element M", "about": "These values are gathered from the members' own records, and the series may have further members that aren't given here. A pair of members is compared in the methods that have both. The methods disagree on it if two put it in opposite orders, each by more than any stated margin, and it's otherwise too close to tell if one is within that margin. Signs are counted likewise. A percentage is null where the mean size is within the margin. Agreement between methods doesn't show that they're right.", "quantities": [{"quantity": "log₁₀ K of exchange, with 12 outer waters", "methods_and_checks": ["Single points in def2-TZVPD and SMD water, with any CCSD(T) in a local approximation (DLPNO) and near its basis limit, on B3LYP-D4's structures and vibrations of the lowest forms that a learned potential proposed, at 25 °C. Any CCSD(T) has ωB97M-V's outer waters. All methods share their arrangements, which scatter by about 6 kJ/mol a solute, so small differences between members may be chance. We found too few measured constants of this sort to check it. As a rough guide, this is the check of our binding constants. Against 553 binding constants that were measured, or follow from measured constants, ωB97M-V's values with 12 outer waters were 2.5 powers of ten off on average (50% of their mean size), with a mean error of +1.8."], "members": [{"member": "B", "note": "[B(OH)₄]⁻ + H₄SiO₄ ⇌ [B(H₃SiO₄)(OH)₃]⁻ + H₂O.", "ωB97M-V": 1.2, "PBE0-D3(BJ)": 1.1, "r²SCAN-D4": 0.3, "CCSD(T)": 1.3}, {"member": "Sb", "note": "[Sb(OH)₄]⁻ + H₄SiO₄ ⇌ [Sb(H₂SiO₄)(OH)₂(H₂O)]⁻ + H₂O.", "ωB97M-V": 4.1, "PBE0-D3(BJ)": 4.3, "r²SCAN-D4": 3.0, "CCSD(T)": 4.3}], "agreement": {"margin": 0.5, "all methods": {"on_each_member's_sign": {"agree": 1, "disagree": 0, "too_close_to_tell": 1}, "on_each_pair's_order": {"agree": 1, "disagree": 0}}, "PBE0-D3(BJ) against ωB97M-V": {"on_each_member's_sign": {"agree": 2, "disagree": 0}, "on_each_pair's_order": {"agree": 1, "disagree": 0}, "mean_difference": 0.05, "mean_absolute_difference_as_percent_of_the_mean_size": 5.7, "mean_absolute_difference_in_changes_between_members_as_percent_of_their_mean_size": 10.3}, "r²SCAN-D4 against ωB97M-V": {"on_each_member's_sign": {"agree": 1, "disagree": 0, "too_close_to_tell": 1}, "on_each_pair's_order": {"agree": 1, "disagree": 0}, "mean_difference": -1.0, "mean_absolute_difference_as_percent_of_the_mean_size": 37.7, "mean_absolute_difference_in_changes_between_members_as_percent_of_their_mean_size": 6.9}, "CCSD(T) against ωB97M-V": {"on_each_member's_sign": {"agree": 2, "disagree": 0}, "on_each_pair's_order": {"agree": 1, "disagree": 0}, "mean_difference": 0.15, "mean_absolute_difference_as_percent_of_the_mean_size": 5.7, "mean_absolute_difference_in_changes_between_members_as_percent_of_their_mean_size": 3.4}}}, {"quantity": "log₁₀ K of exchange, with no outer waters", "methods_and_checks": ["Single points in def2-TZVPD and SMD water, with any CCSD(T) in a local approximation (DLPNO) and near its basis limit, on B3LYP-D4's structures and vibrations of the lowest forms that a learned potential proposed, at 25 °C. Each species' form was chosen by ωB97M-V, allowing for outer waters, and so needn't be its lowest without them, or in another method. We found too few measured constants of this sort to check it. As a rough guide, this is the check of our binding constants. Against 553 binding constants that were measured, or follow from measured constants, ωB97M-V's values with no outer waters were 9.3 powers of ten off on average (185% of their mean size), with a mean error of +9.3."], "members": [{"member": "B", "note": "[B(OH)₄]⁻ + H₄SiO₄ ⇌ [B(H₃SiO₄)(OH)₃]⁻ + H₂O.", "ωB97M-V": 2.1, "PBE0-D3(BJ)": 2.1, "r²SCAN-D4": 2.4, "LC-ωPBE-D3(BJ)": 2.0, "CCSD(T)": 2.2}, {"member": "Sb", "note": "[Sb(OH)₄]⁻ + H₄SiO₄ ⇌ [Sb(H₂SiO₄)(OH)₂(H₂O)]⁻ + H₂O.", "ωB97M-V": 2.9, "PBE0-D3(BJ)": 3.4, "r²SCAN-D4": 3.0, "LC-ωPBE-D3(BJ)": 3.4, "CCSD(T)": 3.1}], "agreement": {"margin": 0.5, "all methods": {"on_each_member's_sign": {"agree": 2, "disagree": 0}, "on_each_pair's_order": {"agree": 1, "disagree": 0}}, "PBE0-D3(BJ) against ωB97M-V": {"on_each_member's_sign": {"agree": 2, "disagree": 0}, "on_each_pair's_order": {"agree": 1, "disagree": 0}, "mean_difference": 0.25, "mean_absolute_difference_as_percent_of_the_mean_size": 10.0, "mean_absolute_difference_in_changes_between_members_as_percent_of_their_mean_size": 62.5}, "r²SCAN-D4 against ωB97M-V": {"on_each_member's_sign": {"agree": 2, "disagree": 0}, "on_each_pair's_order": {"agree": 1, "disagree": 0}, "mean_difference": 0.2, "mean_absolute_difference_as_percent_of_the_mean_size": 8.0, "mean_absolute_difference_in_changes_between_members_as_percent_of_their_mean_size": 25.0}, "LC-ωPBE-D3(BJ) against ωB97M-V": {"on_each_member's_sign": {"agree": 2, "disagree": 0}, "on_each_pair's_order": {"agree": 1, "disagree": 0}, "mean_difference": 0.2, "mean_absolute_difference_as_percent_of_the_mean_size": 12.0, "mean_absolute_difference_in_changes_between_members_as_percent_of_their_mean_size": 75.0}, "CCSD(T) against ωB97M-V": {"on_each_member's_sign": {"agree": 2, "disagree": 0}, "on_each_pair's_order": {"agree": 1, "disagree": 0}, "mean_difference": 0.15, "mean_absolute_difference_as_percent_of_the_mean_size": 6.0, "mean_absolute_difference_in_changes_between_members_as_percent_of_their_mean_size": 12.5}}}, {"quantity": "the product's shortest bond from the centre to that ligand, in Å", "methods_and_checks": ["B3LYP-D4 in C-PCM water, with no outer waters. Each species' form was chosen by ωB97M-V, allowing for outer waters, and so needn't be its lowest without them, or in another method."], "members": [{"member": "B", "note": "In [B(H₃SiO₄)(OH)₃]⁻.", "B3LYP-D4": 1.488}, {"member": "Sb", "note": "In [Sb(H₂SiO₄)(OH)₂(H₂O)]⁻.", "B3LYP-D4": 2.001}]}]}